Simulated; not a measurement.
{"formula": "PdSn", "space_group": "Pnma", "property": "core-level shift in X-ray photoemission", "of": {"line": "Sn 3d", "reference": "white tin, in space group 141"}, "method": {"name": "r²SCAN without spin–orbit coupling, with a core electron lifted to the Fermi level on one atom in a supercell of 32 atoms, and the valence electrons relaxed (ΔSCF). Our own script subtracts the reference crystal's result", "program": "VASP 6.6.1", "known_error": "In our tests on 43 lines of metals it missed the measured shifts by 0.3 eV on average, and Pd's and Pt's in intermetallics were about 0.6 too high."}, "notes": ["A positive shift is a higher binding energy than the reference's. The initial-state part is from the level's depth in the ground state, and the screening part is positive where the hole is screened less well than in the reference. Satellites, vibrations and surfaces are left out.", "The level's depth is from the crystal's own cell, and the screening part from two runs of the supercell with the same settings, with the hole and without. There the hole's atom is a species of its own, and the others may have softer PAW files.", "The reference was calculated at its measured structure."], "caution": "The crystal's structure or ground state is in some doubt; see the notes after the results.", "structure": {"cell": {"a": 6.095, "b": 3.945, "c": 6.478}, "sites": [["Pd", "4c", 0.009, 0.25, 0.1924], ["Sn", "4c", 0.1927, 0.25, 0.5916]], "relaxed_in": "r²SCAN", "starting_structure": "a measured one from the Crystallography Open Database"}, "values": {"binding_energy_from_the_fermi_level_eV": 485.1, "binding_energy_shift_eV": 0.2, "initial_state_part_eV": 0.06, "screening_part_eV": 0.15, "counted_from": "the Fermi level", "reference_counted_from": "the Fermi level"}, "ground_state": {"method": "r²SCAN", "program": "our DFT code", "energy_above_hull_meV_per_atom": 0, "magnetic_order": "none"}, "notes_on_the_results": {"notes": ["The remaining notes are on the crystal's structure and ground state.", "Learned potentials relaxed some other structures of this formula and put them higher, and DFT didn't calculate them, so one may still be lower."]}, "run_times": {"this_property": ["VASP, r²SCAN ground state with its core levels, 2 runs: 51 s (2 atoms, 4,320 k-points) and 2.0 min (8 atoms, 540 k-points) on 16 vCPUs (AMD EPYC).", "VASP, r²SCAN ΔSCF core-level binding energy from a ground state and a core-hole run, 2 runs (32 atoms): 2.8 min (3×3×3 k-mesh) and 5.5 min (45 k-points) on 16 vCPUs (AMD EPYC).", "Together these used 3.0 vCPU-hours.", "Its runs, timed or not, include those on its reference."]}}